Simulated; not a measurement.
{"formula": "Am6WO12", "space_group": "R-3", "property": "Bader charges", "method": {"name": "r²SCAN, with Bader's analysis of the density", "program": "our DFT code", "known_error": "In our tests on over 100 crystals, our DFT code's and VASP's mean charges of an element differed by 0.01 e in the median, and by about 0.3 e at most, in perchlorates, where our DFT code's match a calculation with all the electrons."}, "notes": ["A Bader charge is not an oxidation state: in a salt it's usually smaller, and in an alloy it also counts how the atoms share the space.", "Our own script averages the atoms' charges, and gives any maximum of the density on a bond between two like atoms of a non-metal or metalloid to those atoms.", "The values leave out spin–orbit coupling.", "The remaining notes are on the crystal's structure and ground state.", "Nearly all the compounds of Am from which the hull is built are copies of like elements' compounds, so a missing competing phase is likelier than usual.", "A partly filled 5f shell has several states in r²SCAN, and a calculation can end in one that is up to 0.1 eV per atom above the lowest, with another gap and another ranking of the magnetic orders. In our tests against measurement, r²SCAN bound trivalent americium too weakly, by about 0.8 eV for each Am atom, and tetravalent by 0.4. So it can make americium divalent where it really isn't.", "The ground state's moments on americium are the spins alone, without the orbital moments that spin–orbit coupling brings. In trivalent americium, the usual kind, the orbital moment cancels the spin, so americium may really have no moment.", "r²SCAN puts the filled 5f levels of americium too high and the empty ones too low, so the real gap may be much wider than r²SCAN's, as it was by 1.5 to 2 eV in our tests of three dioxides.", "The ground state's two gaps alone don't show whether spin–orbit coupling has inverted the bands.", "r²SCAN can choose the wrong magnetic order, or give one to a crystal that really has none."], "caution": "The crystal's structure or ground state is in some doubt; see the notes after the results.", "structure": {"cell": {"a": 10.004, "c": 9.677}, "sites": [["Am", "18f", 0.0478, 0.2571, 0.6513], ["W", "3a", 0, 0, 0], ["O", "18f", 0.0334, 0.226, 0.4016], ["O", "18f", 0.0404, 0.1803, 0.8918]], "relaxed_in": "r²SCAN", "starting_structure": "a guess, made by putting other elements into another crystal's structure, with its cell estimated from like compounds, by learned potentials and a fit to DFT's volumes"}, "values": {"mean_charges_e": {"Am": 2.06, "W": 3.1, "O": -1.29}, "mean_basin_volumes_Å3": {"Am": 17.8, "W": 9.0, "O": 13.6}}, "ground_state": {"method": "r²SCAN", "program": "our DFT code", "energy_above_hull_meV_per_atom": 0, "magnetic_order": "ferromagnetic"}, "notes_on_the_results": {"notes": ["The remaining notes are on the crystal's structure and ground state.", "The gap depends on the magnetic order: on the k-points of the final runs in r²SCAN, an order with opposed spins at +11.7 meV per Am has a gap of about 0.4 eV, where the given order has none."]}, "run_times": {"this_property": ["Our DFT code, r²SCAN single point with Bader charges (19 atoms, 324 k-points, spin-polarised): 1.9 min on 16 vCPUs (Intel Xeon)."]}}